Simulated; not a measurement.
{"formula": "Ba9S2Br14", "space_group": "P-3", "property": "relaxed structure and formation energy", "method": {"name": "r²SCAN+rVV10", "program": "dft"}, "notes": ["A learned potential took the relaxation's first steps, and DFT finished it. No distortion of lower symmetry was looked for, except any that an order of spins or orbitals brings, so the crystal may be unstable against one.", "The hull is built from a list of measured and predicted phases of these elements, in the same method. Most of those were relaxed by a learned potential and then loosely by DFT, which in a few left the potential's cell as it was.", "A label such as Ba1 counts that element's sites, in the structure's order.", "The formation energy is relative to bcc Ba, orthorhombic S₈ and solid Br₂.", "Our list of phases has no other structure of this formula, so none was compared.", "The gap of a halide in r²SCAN+rVV10 is typically 25 to 35% too narrow, by our tests."], "values": {"formation_energy_eV_per_atom": -2.481, "energy_above_hull_meV_per_atom": 58, "cohesive_energy_eV_per_atom": 4.36, "band_gap_eV": 3.92, "gap_is_direct": true, "least_direct_gap_eV": 3.92, "density_g_per_cm3": 4.08, "volume_Å3_per_atom": 39.33, "magnetic_order": "none", "dimensions_of_bonding": 3, "is_polar": false, "nearest_neighbours_Å": {"Ba–S": 2.95, "Ba–Br": 3.26}, "neighbours": {"Ba1": "8 Br (2 at 3.31 and 6 at 3.38 Å) [BaBr₈ cube]", "Ba2 and Ba3": "1 S at 2.95 to 2.96 Å and 6 Br at 3.26 to 3.43 Å", "S": "4 Ba (1 at 2.95 and 3 at 2.96 Å)", "Br1": "4 Ba (3 at 3.26 and 1 at 3.31 Å)", "Br2": "4 Ba at 3.30 to 3.43 Å", "Br3": "4 Ba (2 at 3.30, 1 at 3.32 and 1 at 3.35 Å)"}, "lowest_mixture_of_other_formulas": [{"formula": "BaBr2", "space_group": "Pnma", "share_of_atoms": 0.84, "formation_energy_eV_per_atom": -2.556, "structure_is_from": "the Materials Project"}, {"formula": "BaS", "space_group": "Fm-3m", "share_of_atoms": 0.16, "formation_energy_eV_per_atom": -2.448, "structure_is_from": "the Materials Project"}], "energy_above_that_mixture_meV_per_atom": 58}, "structure": {"cell": {"a": 9.37, "c": 12.932}, "sites": [["Ba", "1a", 0, 0, 0], ["Ba", "2d", "1/3", "2/3", 0.0321], ["Ba", "6g", 0.0599, 0.3536, 0.3406], ["S", "2d", "1/3", "2/3", 0.2602], ["Br", "2c", 0, 0, 0.2558], ["Br", "6g", 0.0323, 0.6795, 0.9084], ["Br", "6g", 0.0695, 0.3868, 0.5951]], "relaxed_in": "r²SCAN+rVV10", "before_relaxation": {"source": "a calculated one from the Alexandria database", "space_group": "P-3", "cell": {"a": 9.516, "c": 13.212}, "sites": [["Ba", "1a", 0, 0, 0], ["Ba", "2d", "1/3", "2/3", 0.034], ["Ba", "6g", 0.0596, 0.3548, 0.3396], ["S", "2d", "1/3", "2/3", 0.2601], ["Br", "2c", 0, 0, 0.2545], ["Br", "6g", 0.0325, 0.679, 0.9085], ["Br", "6g", 0.0651, 0.382, 0.5935]]}}, "notes_on_the_results": {"notes": ["Through its 8 Br, Ba1 shares edges with 12 Ba. Through their 1 S and 6 Br, Ba2 and Ba3 each share edges with 9 Ba, and corners with 3 Ba.", "No moments survive from a start with parallel spins.", "The band gap is direct, at Γ."], "on_the_method": {"known_error": "On compounds with a large volume per atom in our tests, it missed measured formation enthalpies by 0.06 eV per atom and volumes by 1.7% on average. Its competing phases and elements may have used any of our builds. Put on one zero, their energies agreed within 0.13 meV per atom in nine of ten, but about one magnetic run in fifty ended in another state."}}, "run_times": {"relaxation_and_ground_state": ["The learned potential PET-MAD, first guess at the structure, which DFT may not use (25 atoms): 12 s on 4 vCPUs (AMD EPYC).", "r²SCAN+rVV10 single point (25 atoms, 12 k-points, spin-polarised): 6 s on 16 vCPUs (AMD EPYC).", "r²SCAN+rVV10 relaxation, 2 runs (25 atoms): 13 s (48 k-points, 2 steps) and 26 s (12 k-points, 5 steps) on 16 vCPUs (Intel Xeon).", "r²SCAN+rVV10 single point with band energies, 2 runs (25 atoms, 12 k-points): 4 s (bands at 3 k-points) and 27 s (bands at 16 k-points) on 16 vCPUs.", "Together these used 21 vCPU-minutes."]}}